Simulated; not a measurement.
{"formula": "Ca12Al14O33", "space_group": "I-4", "property": "a first look at the phonon spectrum and its stability", "method": {"name": "harmonic phonons in a learned potential, starting from the crystal as relaxed in r²SCAN", "program": "the learned potential PET-MAD", "settings": {"potential": "PET-MAD"}, "run_in": "PET-MAD", "by_quantity": ["standard entropy: PET-MAD, harmonic, on a structure that the potential relaxed and DFT didn't, at 298 K", "heat capacity: PET-MAD, harmonic, at constant volume, on a structure that the potential relaxed and DFT didn't, at 298 K", "highest phonon at Γ without LO–TO splitting: PET-MAD, harmonic, on a structure that the potential relaxed and DFT didn't"], "in_general": "The potential, and not DFT, relaxes the crystal. Force constants come from moving each atom in a supercell. A potential has no electric fields or spins, so the LO–TO splitting is missing. In PET-MAD, 14 of 217 non-magnetic crystals known at room temperature have imaginary modes, and nine in ten of the stable ones' entropies lie within 8% of measured ones (CRC Handbook; Robie and Hemingway, 1995). The potential gives the forces, and no DFT is run. Our own scripts relax the crystal, and find the force constants and frequencies at the calculated wavevectors. phonopy interpolates, and the scripts sum over its modes.", "caveats": ["The real crystal has an extra oxide ion in a sixth of its cages, at random. This is an ordered model of it."]}, "notes": ["Harmonic phonons in the learned potential PET-MAD, which learned r²SCAN, from moving each atom in a supercell at least 11 Å across. The potential itself relaxed the crystal, to 14.57 Å³ per atom, and every value here is for that structure, which DFT didn't relax. The potential has no electric fields, so a polar insulator's LO–TO splitting is missing, and the top of its spectrum may be too low.", "Dispersion: the lowest and highest modes' frequencies in cm⁻¹ along three lines from Γ, in the reciprocal axes of the conventional cell, up to the wave that doubles the primitive cell. A point with * is interpolated."], "structure": {"cell": {"a": 12.002, "c": 11.903}, "sites": [["Ca", "4e", 0, 0, 0.3213], ["Ca", "4f", 0, 0.5, 0.5144], ["Ca", "8g", 0.1113, 0.2468, 0.1227], ["Ca", "8g", 0.1352, 0.7543, 0.6232], ["Al", "2a", 0, 0, 0], ["Al", "2c", 0, 0.5, 0.25], ["Al", "8g", 0.0165, 0.7692, 0.8567], ["Al", "8g", 0.0181, 0.7304, 0.3925], ["Al", "8g", 0.1259, 0.2504, 0.6256], ["O", "2b", 0, 0, 0.5], ["O", "8g", 0.0353, 0.192, 0.7232], ["O", "8g", 0.0373, 0.308, 0.5249], ["O", "8g", 0.058, 0.5972, 0.3411], ["O", "8g", 0.0594, 0.8932, 0.9207], ["O", "8g", 0.0675, 0.3181, 0.9364], ["O", "8g", 0.0691, 0.1938, 0.3068], ["O", "8g", 0.1473, 0.7114, 0.816], ["O", "8g", 0.1534, 0.7797, 0.4273]], "relaxed_in": "r²SCAN", "starting_structure": "a calculated one from the Alexandria database"}, "values": {"has_no_imaginary_phonon_by_a_learned_potential": true, "lowest_optical_phonon_at_Γ_(negative_if_imaginary)_by_a_learned_potential_in_cm⁻¹": 30, "highest_phonon_at_Γ_without_the_LO_shift_by_a_learned_potential_in_cm⁻¹": 926, "lowest_phonon_among_the_waves_that_double_the_cell_(negative_if_imaginary)_by_a_learned_potential_in_cm⁻¹": 54, "most_imaginary_phonon_(negative_or_0_if_there_is_none)_by_a_learned_potential_in_cm⁻¹": 0, "top_of_the_phonon_spectrum_by_a_learned_potential_in_cm⁻¹": 929, "mean_phonon_frequency_by_a_learned_potential_in_cm⁻¹": 413, "ratio_of_the_lowest_phonon_gap's_upper_edge_to_its_lower_(1_if_there_is_no_gap)_by_a_learned_potential": 1.05, "zero-point_energy_by_a_learned_potential_in_meV_per_atom": 76.8, "vibrational_entropy_at_298_K_by_a_learned_potential_in_J/(K·mol_of_atoms)": 17.3, "harmonic_heat_capacity_at_298_K_by_a_learned_potential_in_J/(K·mol_of_atoms)": 17.8}, "notes_on_the_results": {"notes": ["Stability: no mode is imaginary at the wavevectors that were calculated, and the interpolation finds none between them, though it can miss a weak instability to a uniform strain.", "At Γ the optical modes are at 30 (×2), 63, 77 (×2), 106, 128 (×2), 134, 140 (×2), 140, 143, 153 (×2), 153, 157 (×2), 158, 160, 163, 170, 171 (×2), 178, 179 (×2), 181, 184, 184, 185 (×2), 186, 191, 196 (×2), 207 (×2), 211, 211, 215 (×2), 219, 225 (×2), 232, 235, 239 (×2), 241, 241, 250, 252, 254 (×2), 262, 265, 265 (×2), 270 (×2), 270, 271, 275, 275 (×2), 279, 284 (×2), 286, 293, 293 (×2), 300, 304, 308 (×2), 310, 314, 319 (×2), 325, 335, 338 (×2), 343, 345, 348 (×2), 351, 358 (×2), 359, 377, 381 (×2), 389, 389, 398 (×2), 402, 405, 408, 410 (×2), 411, 416 (×2), 420, 430, 434 (×2), 435, 436, 444, 453 (×2), 505 (×2), 506, 511, 520, 537, 549, 569, 569 (×2), 572, 580 (×2), 591, 597, 601 (×2), 610, 612 (×2), 622, 626, 632, 640 (×2), 762, 767 (×2), 771, 805, 807 (×2), 809, 813, 814 (×2), 827 (×2), 835, 842, 842 (×2), 844, 846, 871, 882 (×2), 883, 888, 890, 892 (×2), 908, 910, 918 (×2) and 926 cm⁻¹. The whole spectrum's top is 929 cm⁻¹.", "On the zone's boundary, where a wave doubles the cell, the lowest mode at each point is 54 cm⁻¹ at q = (0, 0, 1). The softest has 69% of its kinetic energy on O and 27% on Ca, and moves the atoms mostly perpendicular to c. O moves furthest. Here q is in the reciprocal axes of the conventional cell.", "Branches, with each element's share of their kinetic energy: 120 from 0 to 467 cm⁻¹ (53% O, 30% Ca, 17% Al); 25 from 493 to 649 cm⁻¹ (50% Al, 48% O); 4 from 761 to 783 cm⁻¹ (61% O, 39% Al); 28 from 802 to 929 cm⁻¹ (75% O, 25% Al). The widest gap between them spans 112 cm⁻¹. The lowest gap runs from 467 to 493 cm⁻¹, and the frequency of its upper edge is 1.05 times that of its lower edge.", "The mean frequency is 413 cm⁻¹. By element it is 217 for Ca, 485 for Al and 453 for O. At 298 K the root-mean-square displacement along one axis, averaged over all directions, is 0.096 Å for Ca, 0.076 Å for Al and 0.111 Å for O.", "The zero-point energy is 76.8 meV per atom, and the vibrational free energy, with it, is 53 meV per atom at 298 K, −25 at 600 K and −183 at 1000 K. At 298 K the entropy is 17.3 and the heat capacity at constant volume 17.8 J/(K·mol of atoms), which is 71% of 3R. These leave out anharmonicity, thermal expansion and any part of the electrons or spins.", "Along (ζ, 0, 0), ζ = 0: 0 (×3), 30 (×2), 63, 77 (×2), 106, 128 (×2), 134, 140 (×2), 140, 143, 153 (×2), 153, 157 (×2), 158, 160, …, 892 (×2), 908, 910, 918 (×2), 926; ζ = 1/2*: 44, 46, 55, 60, 70, 75, 77, 90, 112, 115, 118, 122, 128, 129, 133, …, 907, 913, 917, 921, 929; ζ = 1: 54 (×2), 69, 76 (×2), 99, 101, 101, 110, 111 (×2), 119 (×2), 122 (×2), 133 (×2), 152, 154 (×2), 160 (×2), 162, …, 906, 913, 916, 918 (×2), 920.", "Along (ζ, ζ, 0), ζ = 0: as above; ζ = 1/4*: 23, 33, 44, 50, 58, 68, 78, 83, 110, 118, 119, 127, 132, 134, 135, …, 909, 910, 918, 921, 927; ζ = 1/2*: 28, 51, 63, 68, 72, 74, 85, 91, 99, 116, 117, 125, 125, 127, 130, …, 906, 909, 918, 926, 927.", "Along (0, 0, ζ), ζ = 0: as above; ζ = 1/2*: 37 (×2), 61 (×2), 65, 79, 80 (×2), 110, 113, 121 (×2), 130, 135 (×2), 140, 142 (×2), 144, 152 (×2), 159, …, 897 (×2), 907, 916, 918 (×2), 929; ζ = 1: 54 (×2), 69, 76 (×2), 99, 101, 101, 110, 111 (×2), 119 (×2), 122 (×2), 133 (×2), 152, 154 (×2), 160 (×2), 162, …, 906, 913, 916, 918 (×2), 920."]}, "run_times": {"this_calculation": ["The learned potential PET-MAD, relaxation, and finite-displacement phonons in a supercell (118 atoms, 354 displacements): 79 s on 16 vCPUs (AMD EPYC).", "phonopy, phonon spectrum and thermal properties from given force constants (59 atoms): 4 s on 4 vCPUs (AMD EPYC).", "phonopy, phonon dispersion from given force constants (59 atoms): 1 s on 4 vCPUs (AMD EPYC).", "Together these used 21 vCPU-minutes."]}}